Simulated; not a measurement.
{"formula": "MgInVCl6", "space_group": "C2", "property": "relaxed structure and formation energy", "method": {"name": "r²SCAN+U+rVV10 (U = 1 eV on V)", "program": "dft", "known_error": "On oxides and halides with a U in our tests, it missed measured formation enthalpies by 0.03 eV per atom and volumes by 2% on average. Its competing phases and elements may have used any of our builds. Put on one zero, their energies agreed within 0.13 meV per atom in nine of ten, but about one magnetic run in fifty ended in another state."}, "notes": ["A learned potential took the relaxation's first steps, and DFT finished it. No distortion of lower symmetry was looked for, except any that an order of spins or orbitals brings, so the crystal may be unstable against one.", "The hull is built from a list of measured and predicted phases of these elements, in the same method. Most of those were relaxed by a learned potential and then loosely by DFT, which in a few left the potential's cell as it was.", "The energies of the metals with a U, and of O₂, F₂ and Cl₂, each have a shift that is fitted to measured formation enthalpies.", "A label such as Cl1 counts that element's sites, in the structure's order.", "The formation energy is relative to hcp Mg, fcc In, V's fitted energy and Cl₂'s fitted energy.", "Our list of phases has no other structure of this formula, so none was compared.", "In our tests on five chlorides and bromides, the gap in r²SCAN with a U was up to 1.5 eV too narrow.", "r²SCAN+U+rVV10 can choose the wrong magnetic order, or give one to a crystal that really has none.", "With a U, an order of the d orbitals can distort a crystal far more than it really does."], "caution": "Some of these results are doubtful; see the notes after them.", "values": {"formation_energy_eV_per_atom": -1.576, "energy_above_hull_meV_per_atom": 97, "band_gap_eV": 0.65, "gap_is_direct": false, "least_direct_gap_eV": 0.75, "density_g_per_cm3": 2.83, "volume_Å3_per_atom": 26.26, "magnetic_order": "ferromagnetic", "kind_of_order_is_decided_in_this_method": false, "net_moment_μB_per_formula_unit": 2.0, "dimensions_of_bonding": 3, "is_polar": true, "nearest_neighbours_Å": {"V–Cl": 2.38, "Mg–Cl": 2.48, "In–Cl": 3.08}, "neighbours": {"Mg": "6 Cl (4 at 2.48 and 2 at 2.50 Å) [MgCl₆ octahedron, angles 81 to 98°]", "In": "6 Cl (4 at 3.08 and 2 at 3.12 Å) [InCl₆ octahedron, angles 82 to 100°]", "V": "6 Cl (2 at 2.38 and 4 at 2.41 Å) [VCl₆ octahedron, angles 84 to 98°]", "Cl1": "1 V at 2.41 Å, 1 Mg at 2.48 Å and 1 In at 3.08 Å", "Cl2": "1 V at 2.38 Å, 1 Mg at 2.50 Å and 1 In at 3.12 Å", "Cl3": "1 V at 2.41 Å, 1 Mg at 2.48 Å and 1 In at 3.08 Å"}, "shortest_distances_of_other_pairs_Å": {"Mg–V": 3.66}, "lowest_mixture_of_other_formulas": [{"formula": "MgCl2", "space_group": "R-3m", "share_of_atoms": 0.333, "formation_energy_eV_per_atom": -2.155, "structure_is_from": "the Materials Project"}, {"formula": "VCl2", "space_group": "P-3m1", "share_of_atoms": 0.333, "formation_energy_eV_per_atom": -1.623, "structure_is_from": "the Materials Project"}, {"formula": "InCl3", "space_group": "C2/m", "share_of_atoms": 0.185, "formation_energy_eV_per_atom": -1.377, "structure_is_by_analogy": true}, {"formula": "In7Cl9", "space_group": "Pa-3", "share_of_atoms": 0.148, "formation_energy_eV_per_atom": -1.074, "structure_is_from": "the Materials Project"}], "energy_above_that_mixture_meV_per_atom": 97}, "structure": {"cell": {"a": 6.367, "b": 10.983, "c": 6.761, "beta": 90.81}, "sites": [["Mg", "2a", 0, 0, 0], ["In", "2b", 0, 0.3315, 0.5], ["V", "2a", 0, 0.6644, 0], ["Cl", "4c", 0.1247, 0.8274, 0.2082], ["Cl", "4c", 0.1798, 0.5227, 0.2069], ["Cl", "4c", 0.1943, 0.1507, 0.2057]], "relaxed_in": "r²SCAN+U+rVV10 (U = 1 eV on V)", "before_relaxation": {"source": "a calculated one from the Alexandria database", "space_group": "P312", "cell": {"a": 6.428, "c": 6.957}, "sites": [["Mg", "1a", 0, 0, 0], ["In", "1d", "1/3", "2/3", 0.5], ["V", "1e", "2/3", "1/3", 0], ["Cl", "6l", 0.3471, 0.0465, 0.7999]]}}, "notes_on_the_results": {"notes": ["The lowest orders that were compared lie within 1 meV per magnetic atom of each other, so in this method the crystal would order only below about 10 K, if at all, unless other pairs of spins couple more strongly.", "The crystal's relaxation began in space group P312 with 9 atoms in the primitive cell, and didn't keep that symmetry.", "Through its 6 Cl, Mg shares edges with 3 V, and corners with 6 In. Through its 6 Cl, In shares corners with 6 Mg and 6 V. Through its 6 Cl, V shares edges with 3 Mg, and corners with 6 In.", "The magnetic order is undecided, since the lowest states are too close to rank with confidence.", "The gap depends on the order: in r²SCAN+U+rVV10 and on the same k-points, another state, with opposed spins and no net moment, has a gap that is 0.09 eV wider.", "Occupations of the d shells' natural orbitals, out of 1 for each spin, with U = 1 eV on V: V, majority 0.99 × 2, 0.29, 0.27, 0.17 and minority 0.23, 0.22, 0.09, 0.07, 0.06.", "The electrons with a U may settle in several states, and this is the lowest that a search found in this cell. The orbitals with a U have less symmetry than the starting structure, and the atoms were free to follow.", "The band gap is indirect, from the zone-boundary point k = (0, 0, 0.5) to the zone-boundary point k = (0, 1, 0.5). Both edges of the gap belong to the majority spin. The least direct gap within one spin lies at the zone-boundary point k = (0, 0, 0.5). Here k is in the reciprocal axes of the conventional cell."]}, "run_times": {"relaxation_and_ground_state": ["The learned potential PET-OMat, first guess at the structure, which DFT may not use (9 atoms): 7 s on 4 vCPUs (AMD EPYC).", "r²SCAN+U+rVV10 single point (9 atoms, 4×4×4 k-mesh, spin-polarised): 49 s on 4 vCPUs (Intel Xeon).", "r²SCAN+U+rVV10 search for the lowest filling of the orbitals, 3 runs (9 atoms, 12 k-points, spin-polarised, light settings): 23 s to 3.5 min each on 4 vCPUs (Intel Xeon), summing to 6.2 min.", "r²SCAN+U+rVV10 single point, 12 runs (9 atoms): from 11 s (3×3×3 k-mesh, spin-polarised, light settings) to 43 s (4×4×4 k-mesh, spin-polarised) on 4 vCPUs (Intel Xeon), summing to 5.2 min.", "r²SCAN+U+rVV10 single point, 6 runs (spin-polarised): from 8 s (18 atoms, 32 k-points, light settings) to 32 s (9 atoms, 192 k-points) on 16 vCPUs, summing to 98 s.", "r²SCAN+U+rVV10 relaxation, 6 runs (spin-polarised): from 22 s (9 atoms, 96 k-points, 2 steps) to 2.2 min (9 atoms, 90 k-points, 8 steps) on 16 vCPUs (Intel Xeon), summing to 5.0 min.", "r²SCAN+U+rVV10 single point with band energies, 2 runs (9 atoms, 192 k-points, spin-polarised): 22 s (bands at 10 k-points) and 29 s (bands at 145 k-points) on 16 vCPUs (Intel Xeon).", "Together these used 2.8 vCPU-hours."]}}